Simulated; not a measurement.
{"material": "amorphous SiO₂/largely crystalline HfO₂ with an oxide layer of 50% Ga and 50% In, at 10.9×10¹⁴ cations/cm²", "family": "thinner and thicker dipole layers between amorphous silica and largely crystalline hafnia", "design": {"dopant": "In", "codopant": "Ga", "share": 50, "cations": 12}, "added_cations_1e14_per_cm2": {"Ga": 5.44, "In": 5.44}, "method": "Learned potentials made this structure. NEP89 quenched the two films, and PET-MAD relaxed them, and then, with every mass set to 25 u, melted the middle of the stack at 5000 K, held it at 3200 K for 4.5 ps, cooled it to 1400 K in 9 ps and then to 100 K, and relaxed it. r²SCAN at 500 eV (PAW, Γ point, dipole correction) then relaxed it for up to 12 steps, towards 0.12 eV/Å. Atoms tagged 0 stayed where the potentials put them, and those tagged 2 moved as one body. The undoped stacks' and crystalline oxides' values were calculated beforehand in the DFT code, with the same PAW files. A threshold shift is the vacuum step of a blank, which is the same stack with a layer of HfO₂, less this stack's. The blank's layer has as many cations as this one. What HSE06 adds to the blank is taken from a blank with eight. No cell was tested for whether bonds still join the silica to the hafnia.", "check_against_measurements": "At this dose the method failed its check. With La, Al and Y, mean shifts from the blank were 0.37 V off, where predicting no shift gives 0.29, though the three came out in the measured order. From the stack with no layer, which wasn't the check's zero, they were 0.20 V off. The measured values were interpolated or scaled from other doses, and the other elements and quantities are unchecked at this one. No measured shift was compared for Ga. No measured shift was compared for In.", "limits": "There is no silicon channel, gate metal or fixed charge, and the layer was put at the interface by hand. The potentials have no explicit long-range electrostatics. PET-MAD's energies favour large dipoles more than r²SCAN's do, so it probably exaggerates differences between layers. The slab's free faces can set its gap. The melt's height is fixed by an assumed volume for each oxide, which the added thickness mostly repeats.", "note": "This is one small glass. Its step scatters from glass to glass by 0.6 to 1.2 V, depending on the layer, so only the mean of many is a prediction. A state's shares are as the DFT code divides it among the atoms, and another division would give other shares.", "zero_of_the_shifts": "The blank only adds HfO₂ to HfO₂, which should shift nothing, yet its vacuum step lies 0.41 ± 0.05 V from that of the stack with no layer, for an unknown cause. So the zero of these shifts is unsure by about that much, and those from the blank were mostly more negative than the measured ones. This layer's mean shift is negative from the blank and positive from the stack with no layer, so the calculation doesn't show which way it moves a threshold.", "threshold_shift_of_all_cells_V": {"mean": -0.045, "standard_error": 0.074, "cells": 126, "mean_from_the_stack_with_no_layer": 0.359}, "r2SCAN": {"vacuum_step_hafnia_less_silica_eV": -1.104, "slab_gap_eV": 2.813, "highest_filled_state_shares": {"O": 0.96, "Si": 0.0, "Hf": 0.04, "In": 0.0, "Ga": 0.0}, "lowest_empty_state_shares": {"O": 0.56, "Si": 0.05, "Hf": 0.02, "In": 0.33, "Ga": 0.04}, "threshold_shift_V": -0.727, "largest_force_left_eV_per_angstrom": 0.099, "dopants": {"Ga": {"effective_coordination_number": 4.06, "oxygen_bond_angstrom": 1.868, "share_of_its_oxygens_on_Si": 0.26, "share_of_its_oxygens_on_Hf": 0.7}, "In": {"effective_coordination_number": 4.45, "oxygen_bond_angstrom": 2.099, "share_of_its_oxygens_on_Si": 0.62, "share_of_its_oxygens_on_Hf": 0.42}}, "Si_O_Si_bridges": 38, "oxygens_on_one_Si": 20, "O_O_bonds": 0}, "structure_from_the_learned_potentials": {"cell_angstrom": [10.5, 10.5, 30.0], "elements": "O Si O Si O O O Si Si Si Si O O O O O O O Si O O O O O O O O Si Si O O O Si Si Si Si O O O O O Si O Si Si O O Si O O O Si Si Si O O Si O O O O O O O O O O Si Si O O Si O O O Hf Hf O O O O Hf Hf O O Hf O O O Hf Hf O Hf O O O O O O Hf Hf Hf O Hf Hf O O O O O O O O O Hf Hf Hf O O O O Hf Hf O O O Hf O O Hf O Hf Hf O Hf O O O O Hf O O O O O O O In O Ga Ga O O O Ga O In O Ga In O O In Ga O O In O O O O Ga O In", "tags": "000111001000100001110011001000101100001100001110000111111100111110111110122111221122221221111121112222111211111111122221222222111121212122122222111111111111111111111111111111", "positions_angstrom": [[5.39, 8.342, 5.804], [2.246, 3.444, 5.888], [2.34, 6.485, 7.872], [3.614, 8.565, 11.012], [8.948, 5.334, 10.492], [5.062, 8.972, 13.795], [1.194, 2.421, 5.171], [0.856, 8.887, 6.387], [7.658, 4.406, 10.038], [4.861, 2.137, 6.503], [2.404, 6.354, 6.243], [0.125, 1.775, 7.496], [9.385, 9.455, 10.733], [1.341, 10.381, 5.949], [5.27, 7.155, 8.12], [6.27, 3.005, 6.515], [5.158, 4.375, 8.363], [3.402, 3.929, 10.049], [3.562, 6.988, 16.107], [6.009, 6.705, 12.903], [3.773, 2.955, 5.596], [7.704, 4.504, 8.399], [9.38, 7.835, 13.025], [5.23, 4.174, 12.93], [3.962, 6.274, 5.874], [1.108, 8.76, 7.984], [2.448, 8.122, 10.028], [6.443, 4.4, 7.368], [5.823, 9.786, 6.418], [7.312, 9.922, 5.829], [7.32, 0.401, 10.1], [1.628, 7.661, 5.648], [6.357, 5.195, 12.46], [6.76, 1.687, 10.871], [0.986, 2.712, 8.476], [5.941, 8.342, 8.976], [6.418, 5.698, 6.375], [5.719, 9.681, 8.047], [0.853, 9.551, 12.515], [2.626, 8.321, 16.225], [4.353, 1.982, 8.054], [0.433, 1.247, 5.992], [5.031, 0.62, 5.944], [8.786, 10.09, 6.382], [2.622, 9.912, 16.657], [5.093, 8.524, 10.335], [3.592, 7.461, 12.179], [1.553, 7.498, 8.886], [9.752, 8.802, 6.119], [9.444, 0.815, 5.53], [1.853, 4.984, 5.553], [0.624, 3.097, 14.215], [10.496, 5.227, 9.984], [4.664, 7.456, 13.391], [3.516, 10.067, 11.657], [9.496, 0.471, 16.642], [9.759, 9.367, 12.366], [5.422, 2.33, 10.268], [0.121, 3.906, 9.123], [8.699, 10.322, 7.997], [7.523, 8.339, 9.317], [6.463, 5.156, 10.814], [7.859, 4.845, 13.063], [0.273, 6.683, 9.41], [1.474, 1.881, 9.753], [2.088, 3.343, 7.487], [1.379, 2.418, 12.931], [8.329, 9.772, 9.516], [4.503, 3.143, 9.199], [7.854, 2.908, 10.67], [7.52, 6.013, 15.362], [5.295, 6.881, 6.518], [8.991, 6.026, 18.664], [7.79, 0.452, 24.825], [7.462, 9.202, 23.012], [5.162, 5.622, 20.585], [10.116, 2.213, 20.736], [8.688, 3.537, 20.494], [10.231, 0.457, 24.774], [4.933, 9.208, 22.816], [3.871, 7.272, 20.372], [8.323, 0.676, 15.076], [1.1, 3.952, 23.301], [2.539, 3.95, 24.827], [4.98, 7.456, 24.774], [8.936, 5.702, 24.401], [7.561, 7.761, 17.333], [7.79, 3.952, 24.829], [2.213, 2.202, 23.013], [0.511, 1.708, 16.809], [7.633, 7.561, 19.34], [6.02, 0.374, 21.197], [6.034, 2.436, 17.403], [8.519, 0.893, 20.93], [2.54, 0.451, 24.827], [7.392, 2.6, 14.739], [9.734, 3.622, 16.656], [0.572, 0.264, 20.999], [7.462, 2.203, 23.014], [3.684, 5.701, 24.402], [3.685, 9.2, 24.401], [6.35, 3.953, 23.302], [6.153, 3.952, 21.179], [2.08, 6.393, 20.1], [1.447, 9.42, 19.72], [2.212, 9.202, 23.012], [1.168, 3.538, 21.043], [3.419, 4.747, 19.993], [1.708, 3.184, 15.397], [10.464, 2.367, 18.757], [7.476, 9.336, 15.221], [1.544, 10.346, 17.883], [3.965, 1.174, 13.712], [7.691, 2.299, 18.585], [8.417, 4.231, 15.196], [1.099, 0.452, 23.301], [8.936, 2.202, 24.402], [10.231, 3.957, 24.771], [10.185, 2.209, 22.817], [10.114, 1.966, 14.758], [7.791, 7.452, 24.826], [1.1, 7.452, 23.299], [8.935, 9.202, 24.401], [2.54, 7.45, 24.825], [10.184, 9.211, 22.815], [10.184, 5.711, 22.815], [5.002, 9.19, 20.63], [2.369, 2.771, 17.828], [9.223, 8.62, 19.933], [6.787, 2.141, 20.445], [2.212, 5.7, 23.012], [8.912, 3.949, 18.488], [6.35, 7.452, 23.301], [6.259, 5.928, 18.941], [6.349, 0.451, 23.3], [5.249, 2.18, 19.139], [7.463, 5.701, 23.015], [10.231, 7.457, 24.772], [0.92, 5.114, 18.857], [3.685, 2.201, 24.403], [4.935, 2.208, 22.818], [4.98, 3.956, 24.774], [4.981, 0.453, 24.773], [4.934, 5.71, 22.817], [5.054, 7.266, 16.743], [1.182, 7.74, 21.191], [3.239, 9.876, 20.111], [5.341, 2.612, 14.163], [7.202, 4.251, 17.078], [0.153, 6.496, 17.794], [3.008, 3.896, 16.508], [6.565, 0.853, 16.368], [10.351, 6.817, 16.061], [2.885, 5.687, 16.782], [6.561, 6.118, 17.026], [1.409, 7.638, 18.647], [8.712, 7.778, 15.408], [0.763, 5.015, 11.407], [2.0, 3.614, 19.382], [5.988, 9.332, 16.848], [6.371, 7.448, 21.118], [8.957, 10.419, 13.28], [9.63, 5.873, 12.581], [4.983, 10.462, 12.757], [1.824, 0.337, 15.532], [4.133, 10.298, 16.96], [1.987, 3.218, 11.196], [4.696, 3.323, 16.056], [10.256, 4.457, 14.013], [6.349, 1.177, 12.39], [6.184, 9.06, 19.023], [9.273, 9.794, 21.26], [3.88, 6.654, 14.553], [2.055, 0.35, 13.426]]}, "structure_after_r2SCAN": {"cell_angstrom": [10.5, 10.5, 30.0], "elements": "O Si O Si O O O Si Si Si Si O O O O O O O Si O O O O O O O O Si Si O O O Si Si Si Si O O O O O Si O Si Si O O Si O O O Si Si Si O O Si O O O O O O O O O O Si Si O O Si O O O Hf Hf O O O O Hf Hf O O Hf O O O Hf Hf O Hf O O O O O O Hf Hf Hf O Hf Hf O O O O O O O O O Hf Hf Hf O O O O Hf Hf O O O Hf O O Hf O Hf Hf O Hf O O O O Hf O O O O O O O In O Ga Ga O O O Ga O In O Ga In O O In Ga O O In O O O O Ga O In", "tags": "000111001000100001110011001000101100001100001110000111111100111110111110122111221122221221111121112222111211111111122221222222111121212122122222111111111111111111111111111111", "positions_angstrom": [[5.39, 8.342, 5.804], [2.246, 3.444, 5.888], [2.34, 6.485, 7.872], [3.621, 8.551, 11.019], [8.981, 5.308, 10.518], [5.073, 8.961, 13.8], [1.194, 2.421, 5.171], [0.856, 8.887, 6.387], [7.687, 4.399, 10.044], [4.861, 2.137, 6.503], [2.404, 6.354, 6.243], [0.125, 1.775, 7.496], [9.401, 9.455, 10.733], [1.341, 10.381, 5.949], [5.27, 7.155, 8.12], [6.27, 3.005, 6.515], [5.158, 4.375, 8.363], [3.415, 3.918, 10.059], [3.6, 6.943, 16.129], [6.024, 6.701, 12.905], [3.773, 2.955, 5.596], [7.704, 4.504, 8.399], [9.441, 7.818, 13.016], [5.282, 4.161, 12.966], [3.962, 6.274, 5.874], [1.108, 8.76, 7.984], [2.453, 8.109, 10.032], [6.443, 4.4, 7.368], [5.823, 9.786, 6.418], [7.312, 9.922, 5.829], [7.325, 0.39, 10.099], [1.628, 7.661, 5.648], [6.397, 5.19, 12.484], [6.777, 1.683, 10.867], [0.986, 2.712, 8.476], [5.941, 8.342, 8.976], [6.418, 5.698, 6.375], [5.719, 9.681, 8.047], [0.869, 9.581, 12.524], [2.67, 8.276, 16.258], [4.353, 1.982, 8.054], [0.433, 1.247, 5.992], [5.031, 0.62, 5.944], [8.786, 10.09, 6.382], [2.67, 9.861, 16.705], [5.095, 8.509, 10.332], [3.6, 7.448, 12.187], [1.553, 7.498, 8.886], [9.752, 8.802, 6.119], [9.444, 0.815, 5.53], [1.853, 4.984, 5.553], [0.66, 3.047, 14.248], [10.524, 5.215, 10.003], [4.678, 7.444, 13.399], [3.535, 10.052, 11.664], [9.544, 0.401, 16.663], [9.78, 9.353, 12.37], [5.445, 2.329, 10.255], [0.121, 3.906, 9.123], [8.699, 10.322, 7.997], [7.523, 8.341, 9.315], [6.501, 5.146, 10.835], [7.897, 4.846, 13.091], [0.287, 6.675, 9.425], [1.497, 1.883, 9.742], [2.088, 3.343, 7.487], [1.434, 2.403, 12.958], [8.341, 9.767, 9.522], [4.511, 3.139, 9.202], [7.88, 2.894, 10.66], [7.557, 5.986, 15.405], [5.295, 6.881, 6.518], [9.035, 5.964, 18.678], [7.829, 0.384, 24.867], [7.501, 9.134, 23.054], [5.203, 5.55, 20.633], [10.159, 2.148, 20.776], [8.736, 3.47, 20.516], [10.27, 0.389, 24.816], [4.972, 9.14, 22.858], [3.907, 7.197, 20.421], [8.364, 0.629, 15.105], [1.138, 3.884, 23.343], [2.578, 3.883, 24.869], [5.019, 7.389, 24.816], [8.974, 5.634, 24.443], [7.595, 7.716, 17.388], [7.829, 3.884, 24.872], [2.251, 2.134, 23.055], [0.55, 1.652, 16.848], [7.676, 7.488, 19.396], [6.05, 0.305, 21.232], [6.06, 2.379, 17.444], [8.559, 0.824, 20.954], [2.579, 0.383, 24.869], [7.443, 2.561, 14.765], [9.752, 3.544, 16.673], [0.614, 0.202, 21.033], [7.501, 2.135, 23.056], [3.723, 5.633, 24.444], [3.724, 9.132, 24.443], [6.388, 3.886, 23.344], [6.198, 3.886, 21.217], [2.116, 6.316, 20.157], [1.495, 9.345, 19.769], [2.251, 9.134, 23.054], [1.208, 3.476, 21.077], [3.466, 4.68, 20.027], [1.735, 3.154, 15.435], [10.498, 2.304, 18.784], [7.514, 9.288, 15.255], [1.591, 10.274, 17.922], [4.01, 1.154, 13.73], [7.714, 2.244, 18.616], [8.441, 4.207, 15.227], [1.138, 0.384, 23.344], [8.975, 2.135, 24.444], [10.27, 3.889, 24.813], [10.224, 2.141, 22.859], [10.182, 1.884, 14.773], [7.829, 7.384, 24.868], [1.139, 7.384, 23.341], [8.974, 9.134, 24.443], [2.578, 7.383, 24.867], [10.223, 9.143, 22.857], [10.222, 5.643, 22.858], [5.035, 9.114, 20.685], [2.413, 2.708, 17.86], [9.259, 8.541, 19.991], [6.809, 2.069, 20.484], [2.251, 5.633, 23.054], [8.946, 3.883, 18.52], [6.388, 7.384, 23.343], [6.299, 5.856, 18.982], [6.388, 0.384, 23.342], [5.278, 2.122, 19.177], [7.501, 5.633, 23.057], [10.27, 7.389, 24.814], [0.969, 5.031, 18.882], [3.724, 2.133, 24.445], [4.973, 2.14, 22.86], [5.019, 3.888, 24.816], [5.02, 0.386, 24.815], [4.972, 5.643, 22.859], [5.088, 7.209, 16.769], [1.239, 7.685, 21.232], [3.284, 9.808, 20.15], [5.391, 2.591, 14.192], [7.225, 4.2, 17.105], [0.217, 6.415, 17.827], [3.041, 3.842, 16.543], [6.617, 0.801, 16.406], [10.378, 6.734, 16.098], [2.923, 5.636, 16.789], [6.596, 6.073, 17.074], [1.463, 7.564, 18.693], [8.76, 7.749, 15.482], [0.816, 5.004, 11.409], [2.055, 3.543, 19.423], [6.036, 9.286, 16.919], [6.416, 7.372, 21.161], [8.956, 10.384, 13.288], [9.694, 5.845, 12.627], [5.011, 10.447, 12.755], [1.892, 0.291, 15.572], [4.18, 10.248, 17.023], [2.009, 3.186, 11.21], [4.733, 3.283, 16.083], [10.273, 4.393, 14.038], [6.36, 1.179, 12.381], [6.229, 8.988, 19.082], [9.323, 9.734, 21.301], [3.9, 6.643, 14.562], [2.094, 0.338, 13.47]]}, "run_times": ["melt and quench of 2 cells with the learned potential PET-MAD, 64 runs (174 atoms): 2,272 to 5,808 s each on 4 vCPUs (AMD EPYC, Intel Xeon).", "r²SCAN relaxation, 127 runs (174 atoms): 98 to 1,355 s each on 16 vCPUs (AMD EPYC, Intel Xeon).", "HSE06 single point, 4 runs (174 atoms): 565 to 763 s each on 16 vCPUs (AMD EPYC)."]}